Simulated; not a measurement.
{"formula": "Na2HgO2", "space_group": "I4/mmm", "property": "point defect", "of": {"defect": "N on O's site"}, "method": {"name": "HSE06 supercell at one k-point, with the atoms held where r²SCAN left them after a search in PBEsol, and corrected for its size", "program": "VASP 6.6.1, with our DFT code for the band gap and the permittivities, and pydefect 0.10.1 for the correction"}, "notes": ["Charges from +3 to −1 were calculated, in a supercell of 60 atoms whose images lie 9.8 Å apart. There, at one mean-value k-point, away from Γ, VASP relaxed 21 defect structures with PBEsol, and then, with r²SCAN, the best at each charge that the defect held. A relaxation stops, often at its first step in the second functional, once it is predicted to gain under 4 meV more in the first or 8 meV in the second, and that gain is counted. One that runs out of steps may have up to 50 meV left. The size correction (after Kumagai and Oba) uses a static permittivity of 5.8 to 7.3 by axis.", "Each charge's spin was chosen at a k-point that splits degenerate levels, and in PBEsol unless another came close there, so a higher one may be the true one. Only the nearest neighbours are listed, so longer bonds may be left out.", "The remaining notes are on the crystal's structure and ground state.", "The gap in r²SCAN is typically 20 to 30% too narrow, by our tests."], "caution": "Some of these results are doubtful; see the notes after them.", "structure": {"cell": {"a": 3.388, "c": 13.296}, "sites": [["Na", "4e", 0, 0, 0.3229], ["Hg", "2a", 0, 0, 0], ["O", "4e", 0, 0, 0.1487]], "relaxed_in": "r²SCAN", "starting_structure": "a measured one from the Crystallography Open Database"}, "values": {"host_band_gap_eV": 2.96, "stable_charges": [2, 1, 0, -1], "transition_levels": [{"charges": "+2/+1", "above_valence_band_eV": 0.65, "below_conduction_band_eV": 2.3}, {"charges": "+1/0", "above_valence_band_eV": 1.0, "below_conduction_band_eV": 1.96}, {"charges": "0/-1", "above_valence_band_eV": 2.52, "below_conduction_band_eV": 0.44}]}, "ground_state": {"method": "r²SCAN", "program": "our DFT code", "energy_above_hull_meV_per_atom": 0, "magnetic_order": "none"}, "notes_on_the_results": {"notes": ["VASP then ran HSE06 on four of the defect's structures and on the perfect cell, with the atoms held. Those are the states that were stable in r²SCAN or might become so, and the hybrid hasn't tested any other charge. The valence-band top is the perfect cell's highest level, moved by r²SCAN's step from its k-point to the true top, and the gap of 3.0 eV is HSE06's by our DFT code. These values leave out spin–orbit coupling, which narrows the ground state's gap by 0.09 eV.", "As the Fermi level rises through the gap, the defect's charge goes from +2 to +1, then 0, then −1. (+2/+1) lies 0.65 eV above the valence-band top and 2.30 eV below the conduction-band bottom. (+1/0) lies 1.00 eV above the valence-band top and 1.96 eV below the conduction-band bottom. (0/−1) lies 2.52 eV above the valence-band top and 0.44 eV below the conduction-band bottom.", "Counting from the valence-band top, the study from r²SCAN's energies, in the same gap, has (+2/+1) at 0.57 eV; (+1/0) at 0.81 eV; (0/−1) at 2.44 eV.", "At a charge of −1, it has 1 Hg at 1.97 Å and 5 Na at 2.37 to 2.45 Å, where O had 1 Hg at 1.98 Å and 5 Na at 2.32 to 2.43 Å. At a charge of 0, with one unpaired electron and 84% of the atoms' spin on one N, it has 1 Hg at 1.99 Å and 5 Na at 2.41 to 2.50 Å, where O had 1 Hg at 1.98 Å and 5 Na at 2.32 to 2.43 Å. At a charge of +1, with two unpaired electrons and 79% of the atoms' spin on one N and two O, it has 1 O at 1.32 Å, 1 Hg at 2.10 Å and 3 Na at 2.47 to 2.59 Å, where O had 1 Hg at 1.98 Å and 5 Na at 2.32 to 2.43 Å (of which 2 Na are now 2.80 Å away), and lies 0.4 Å off the site, and one O atom has moved 1.7 Å towards the defect's site. At a charge of +2, with one unpaired electron and 67% of the atoms' spin on one N, it has 1 O at 1.37 Å, 1 Hg at 2.09 Å and 2 Na at 2.48 to 2.52 Å, where O had 1 Hg at 1.98 Å and 5 Na at 2.32 to 2.43 Å (of which 3 Na are now 2.58 to 3.04 Å away), and lies 0.6 Å off the site, and one O atom has moved 1.4 Å towards the defect's site.", "HSE06 often makes so wide a gap too narrow, by a few tenths of an eV or, in the widest, by over 2 eV, so levels may lie further from one edge or both than is given, and one just inside the true gap may be missed.", "The remaining notes are on the crystal's structure and ground state.", "Learned potentials relaxed some other structures of this formula and put them higher, and DFT didn't calculate them, so one may still be lower."], "on_the_method": {"known_error": "Only two deep acceptors' levels were checked, which were 0.06 and 0.13 eV deeper than measured."}}, "run_times": {"this_property": ["Our DFT code, r²SCAN single point (5 atoms, 147 k-points): 3 s on 4 vCPUs (AMD EPYC).", "Our DFT code, HSE06 single point with band energies, 2 runs (5 atoms, 147 k-points): 14 s (bands at 1 k-point) and 19 s (bands at 2 k-points) on 16 vCPUs (AMD EPYC).", "Our DFT code, r²SCAN single point with band energies (5 atoms, 243 k-points, bands at 4 k-points): 5 s on 4 vCPUs (AMD EPYC).", "Our DFT code, r²SCAN DFPT Γ-point phonons, permittivity and Born charges with their ground state (5 atoms, 243 k-points, further k-points of its own for the field's response): 24 s on 4 vCPUs (AMD EPYC).", "pydefect, finite-size charge corrections, 25 runs: 2 to 3 s each on 4 vCPUs (AMD EPYC), summing to 65 s.", "Its runs, timed or not, include those on the perfect crystal, and the semilocal search for the defect's structures."]}}